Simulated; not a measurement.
{"series": "On the fivefold site of the (01-12) face of a trifluoride of corner-sharing octahedra, a metal atom takes 2 I in exchange for the surface's halide", "what_changes": "the compound", "about": "These values are gathered from the members' own records, and the series may have further members that aren't given here. A pair of members is compared in the methods that have both. The methods disagree on it if two put it in opposite orders, each by more than any stated margin, and it's otherwise too close to tell if one is within that margin. Signs are counted likewise. A percentage is null where the mean size is within the margin. Agreement between methods doesn't show that they're right.", "quantities": [{"quantity": "the energy of the whole removal from this site, in eV", "methods_and_checks": ["A model of a step in thermal atomic layer etching. Materials and reagents are varied systematically, so this pair needn't be a known or workable etch. Each value is the energy of its equation's right side less the left, so a large positive one is a very unfavourable step. What isn't in square brackets is a gas. Each gas is the one written molecule, though some would condense or form dimers, as those of Al and Ga do strongly. Plane-wave PAW DFT, with no zero-point terms. Learned potentials proposed the structures, r²SCAN+rVV10 converged them, and any other method is a single point on those. RPBE has no dispersion term, so can put a state that dispersion binds, as it does a large adsorbed molecule, far too high. This sort missed our check against the temperatures at which chlorosilanes and TiCl₄ begin to etch fluoride powders, which tests only an order. Over 17 cases, the energy of an atom's whole removal from one flat face in r²SCAN+rVV10 put 28 of 38 like pairs (74%) in the measured order, where the mark was 75% and chance gives 50%. Those cases rest on seven slabs, and no other ligand or sort of surface was tested. With two or more ligands on the atom, one search alone can miss a far lower form. "], "members": [{"member": "AlF₃", "note": "[surface] + 2 HI → [vacancy] + AlFI₂ + 2 HF. In r²SCAN+rVV10 the vacancy can heal by 0.7 eV. Its own record lists a doubt.", "r²SCAN+rVV10": 6.34, "HSE06-D3(BJ)": 5.64, "rev-vdW-DF2": 5.45, "RPBE": 3.79, "ωB97M-V": 6.11}, {"member": "GaF₃", "note": "[surface] + 2 HI → [vacancy] + GaFI₂ + 2 HF. In r²SCAN+rVV10 the vacancy can heal by 1.1 eV.", "r²SCAN+rVV10": 3.55, "HSE06-D3(BJ)": 2.84, "rev-vdW-DF2": 2.54, "RPBE": 1.09, "ωB97M-V": 3.35}], "agreement": {"margin": 0.03, "all methods but RPBE": {"on_each_member's_sign": {"agree": 2, "disagree": 0}, "on_each_pair's_order": {"agree": 1, "disagree": 0}}, "all methods": {"on_each_member's_sign": {"agree": 2, "disagree": 0}, "on_each_pair's_order": {"agree": 1, "disagree": 0}}, "HSE06-D3(BJ) against r²SCAN+rVV10": {"on_each_member's_sign": {"agree": 2, "disagree": 0}, "on_each_pair's_order": {"agree": 1, "disagree": 0}, "mean_difference": -0.705, "mean_absolute_difference_as_percent_of_the_mean_size": 14.3, "mean_absolute_difference_in_changes_between_members_as_percent_of_their_mean_size": 0.4}, "rev-vdW-DF2 against r²SCAN+rVV10": {"on_each_member's_sign": {"agree": 2, "disagree": 0}, "on_each_pair's_order": {"agree": 1, "disagree": 0}, "mean_difference": -0.95, "mean_absolute_difference_as_percent_of_the_mean_size": 19.2, "mean_absolute_difference_in_changes_between_members_as_percent_of_their_mean_size": 4.3}, "ωB97M-V against r²SCAN+rVV10": {"on_each_member's_sign": {"agree": 2, "disagree": 0}, "on_each_pair's_order": {"agree": 1, "disagree": 0}, "mean_difference": -0.215, "mean_absolute_difference_as_percent_of_the_mean_size": 4.3, "mean_absolute_difference_in_changes_between_members_as_percent_of_their_mean_size": 1.1}, "RPBE against r²SCAN+rVV10": {"on_each_member's_sign": {"agree": 2, "disagree": 0}, "on_each_pair's_order": {"agree": 1, "disagree": 0}, "mean_difference": -2.5, "mean_absolute_difference_as_percent_of_the_mean_size": 50.7, "mean_absolute_difference_in_changes_between_members_as_percent_of_their_mean_size": 3.2}}}, {"quantity": "the energy of the whole removal from the bulk crystal, in eV", "methods_and_checks": ["A model of a step in thermal atomic layer etching. Materials and reagents are varied systematically, so this pair needn't be a known or workable etch. Each value is the energy of its equation's right side less the left, so a large positive one is a very unfavourable step. What isn't in square brackets is a gas. Each gas is the one written molecule, though some would condense or form dimers, as those of Al and Ga do strongly. Plane-wave PAW DFT, with no zero-point terms. Learned potentials proposed the structures, r²SCAN+rVV10 converged them, and any other method is a single point on those. RPBE has no dispersion term, so can put a state that dispersion binds, as it does a large adsorbed molecule, far too high. This sort missed our check against the temperatures at which chlorosilanes and TiCl₄ begin to etch fluoride powders, which tests only an order. Over 17 cases, the energy of an atom's whole removal from one flat face in r²SCAN+rVV10 put 28 of 38 like pairs (74%) in the measured order, where the mark was 75% and chance gives 50%. Those cases rest on seven slabs, and no other ligand or sort of surface was tested. With two or more ligands on the atom, one search alone can miss a far lower form. "], "members": [{"member": "AlF₃", "note": "[Al's share of the crystal] + 2 HI → AlFI₂ + 2 HF. Its own record lists a doubt.", "r²SCAN+rVV10": 4.07, "HSE06-D3(BJ)": 3.54, "rev-vdW-DF2": 3.52, "RPBE": 2.37, "ωB97M-V": 3.91}, {"member": "GaF₃", "note": "[Ga's share of the crystal] + 2 HI → GaFI₂ + 2 HF.", "r²SCAN+rVV10": 1.72, "HSE06-D3(BJ)": 1.14, "rev-vdW-DF2": 1.03, "RPBE": -0.05, "ωB97M-V": 1.55}], "agreement": {"margin": 0.03, "all methods but RPBE": {"on_each_member's_sign": {"agree": 2, "disagree": 0}, "on_each_pair's_order": {"agree": 1, "disagree": 0}}, "all methods": {"on_each_member's_sign": {"agree": 1, "disagree": 1}, "on_each_pair's_order": {"agree": 1, "disagree": 0}}, "HSE06-D3(BJ) against r²SCAN+rVV10": {"on_each_member's_sign": {"agree": 2, "disagree": 0}, "on_each_pair's_order": {"agree": 1, "disagree": 0}, "mean_difference": -0.555, "mean_absolute_difference_as_percent_of_the_mean_size": 19.2, "mean_absolute_difference_in_changes_between_members_as_percent_of_their_mean_size": 2.1}, "rev-vdW-DF2 against r²SCAN+rVV10": {"on_each_member's_sign": {"agree": 2, "disagree": 0}, "on_each_pair's_order": {"agree": 1, "disagree": 0}, "mean_difference": -0.62, "mean_absolute_difference_as_percent_of_the_mean_size": 21.4, "mean_absolute_difference_in_changes_between_members_as_percent_of_their_mean_size": 6.0}, "ωB97M-V against r²SCAN+rVV10": {"on_each_member's_sign": {"agree": 2, "disagree": 0}, "on_each_pair's_order": {"agree": 1, "disagree": 0}, "mean_difference": -0.165, "mean_absolute_difference_as_percent_of_the_mean_size": 5.7, "mean_absolute_difference_in_changes_between_members_as_percent_of_their_mean_size": 0.4}, "RPBE against r²SCAN+rVV10": {"on_each_member's_sign": {"agree": 1, "disagree": 1}, "on_each_pair's_order": {"agree": 1, "disagree": 0}, "mean_difference": -1.74, "mean_absolute_difference_as_percent_of_the_mean_size": 59.9, "mean_absolute_difference_in_changes_between_members_as_percent_of_their_mean_size": 3.0}}}, {"quantity": "the energy of the whole removal from this site by that reagent, in eV", "methods_and_checks": ["A model of a step in thermal atomic layer etching. Materials and reagents are varied systematically, so this pair needn't be a known or workable etch. Each value is the energy of its equation's right side less the left, so a large positive one is a very unfavourable step. What isn't in square brackets is a gas. Each gas is the one written molecule, though some would condense or form dimers, as those of Al and Ga do strongly. Plane-wave PAW DFT, with no zero-point terms. Learned potentials proposed the structures, r²SCAN+rVV10 converged them, and any other method is a single point on those. RPBE has no dispersion term, so can put a state that dispersion binds, as it does a large adsorbed molecule, far too high. This sort missed our check against the temperatures at which chlorosilanes and TiCl₄ begin to etch fluoride powders, which tests only an order. Over 17 cases, the energy of an atom's whole removal from one flat face in r²SCAN+rVV10 put 28 of 38 like pairs (74%) in the measured order, where the mark was 75% and chance gives 50%. Those cases rest on seven slabs, and no other ligand or sort of surface was tested. With two or more ligands on the atom, one search alone can miss a far lower form. "], "members": [{"member": "AlF₃", "note": "[surface] + 2 SiI₄ → [vacancy] + AlFI₂ + 2 SiFI₃. In r²SCAN+rVV10 the vacancy can heal by 0.7 eV. Its own record lists a doubt.", "r²SCAN+rVV10": 5.19, "HSE06-D3(BJ)": 4.89, "rev-vdW-DF2": 4.44, "RPBE": 2.82, "ωB97M-V": 4.96}, {"member": "GaF₃", "note": "[surface] + 2 SiI₄ → [vacancy] + GaFI₂ + 2 SiFI₃. In r²SCAN+rVV10 the vacancy can heal by 1.1 eV.", "r²SCAN+rVV10": 2.41, "HSE06-D3(BJ)": 2.09, "rev-vdW-DF2": 1.54, "RPBE": 0.13, "ωB97M-V": 2.2}], "agreement": {"margin": 0.03, "all methods but RPBE": {"on_each_member's_sign": {"agree": 2, "disagree": 0}, "on_each_pair's_order": {"agree": 1, "disagree": 0}}, "all methods": {"on_each_member's_sign": {"agree": 2, "disagree": 0}, "on_each_pair's_order": {"agree": 1, "disagree": 0}}, "HSE06-D3(BJ) against r²SCAN+rVV10": {"on_each_member's_sign": {"agree": 2, "disagree": 0}, "on_each_pair's_order": {"agree": 1, "disagree": 0}, "mean_difference": -0.31, "mean_absolute_difference_as_percent_of_the_mean_size": 8.2, "mean_absolute_difference_in_changes_between_members_as_percent_of_their_mean_size": 0.7}, "rev-vdW-DF2 against r²SCAN+rVV10": {"on_each_member's_sign": {"agree": 2, "disagree": 0}, "on_each_pair's_order": {"agree": 1, "disagree": 0}, "mean_difference": -0.81, "mean_absolute_difference_as_percent_of_the_mean_size": 21.3, "mean_absolute_difference_in_changes_between_members_as_percent_of_their_mean_size": 4.3}, "ωB97M-V against r²SCAN+rVV10": {"on_each_member's_sign": {"agree": 2, "disagree": 0}, "on_each_pair's_order": {"agree": 1, "disagree": 0}, "mean_difference": -0.22, "mean_absolute_difference_as_percent_of_the_mean_size": 5.8, "mean_absolute_difference_in_changes_between_members_as_percent_of_their_mean_size": 0.7}, "RPBE against r²SCAN+rVV10": {"on_each_member's_sign": {"agree": 2, "disagree": 0}, "on_each_pair's_order": {"agree": 1, "disagree": 0}, "mean_difference": -2.33, "mean_absolute_difference_as_percent_of_the_mean_size": 61.2, "mean_absolute_difference_in_changes_between_members_as_percent_of_their_mean_size": 3.2}}}]}